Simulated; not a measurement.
{"formula": "Zr2TiAu", "space_group": "Ama2", "property": "orbital make-up of the electronic states", "method": {"name": "r²SCAN, with Löwdin's projections of the states", "program": "our DFT code", "known_error": "In our tests on 61 crystals, our DFT code and VASP agreed within 0.05 eV on a centre and 1 point on a share nine times in ten, but another choice of orbitals often changes a share by 10 to 60% of itself, and typically moves a centre by 0.1 eV, or by 0.3 for an early metal's d and 0.7 for a metal's p."}, "notes": ["Our DFT code projects the states on free atoms' orbitals, made orthogonal by Löwdin's method, and our own script averages over energy, so counts and shares are approximate.", "A shell's centre is the mean energy of the middle 80% of its filled states, over all its element's atoms, and its marks are the means around their 10% and 90% points. Its count includes its share of the bonds, so a formally empty shell has one too.", "Energies are from the Fermi level, and states are counted down to −12 eV, or −17 for Zr 4d and Ti 3d. A shell may have gaps between its marks, so its centre is a mean and needn't be a level. Weight in a distant band can pull a mark far out, and the centre too.", "Densities of states are of both spins, and are converged to about 5%, except beside narrow peaks and in dips. Those at the Fermi level are averaged over about 0.1 eV, so beside a steep edge they take in its tail.", "The rest of the states lies in shells that aren't named, such as most elements' outer s, or in no orbital, as between the atoms. Most metals' empty p shells aren't projected on, so their neighbours' counts and shares take in part of that weight.", "These states are calculated without spin–orbit coupling, which would split Au 5d.", "The remaining notes are on the crystal's structure and ground state.", "r²SCAN can give a metal moments that are too large, or that the real one lacks, and can choose the wrong order."], "structure": {"cell": {"a": 5.393, "b": 7.634, "c": 7.588}, "sites": [["Zr", "4a", 0, 0, 0], ["Zr", "4b", 0.25, 0.1254, 0.3874], ["Ti", "4b", 0.25, 0.3771, 0.1354], ["Au", "4b", 0.25, 0.2519, 0.7573]], "relaxed_in": "r²SCAN", "starting_structure": "a calculated one from the Open Quantum Materials Database"}, "values": {"filled_shells": {"Zr 4d": {"electrons_per_atom": 3.2, "centre_eV": -1.49, "lower_mark_eV": -4.8, "upper_mark_eV": -0.3}, "Ti 3d": {"electrons_per_atom": 2.8, "centre_eV": -1.01, "lower_mark_eV": -3.5, "upper_mark_eV": -0.3}, "Au 5d": {"electrons_per_atom": 9.4, "centre_eV": -5.23, "lower_mark_eV": -5.5, "upper_mark_eV": -4.6}}, "states_at_the_fermi_level_per_eV_per_atom": 0.9, "mean_states_per_eV_per_atom_in_ranges_from_the_fermi_level": {"−1.5 to 0 eV": 1.29, "−0.3 to 0 eV": 0.96, "0 to 0.3 eV": 0.77, "0 to 1.5 eV": 1.05}, "shares_at_the_fermi_level_percent": {"Zr 4d": 52, "Ti 3d": 32, "Au 5d": 3, "the rest": 12}, "states_at_the_fermi_level_per_eV_per_atom_of_its_element": {"Zr 4d": 0.94, "Ti 3d": 1.16, "Au 5d": 0.11}}, "ground_state": {"method": "r²SCAN", "program": "our DFT code", "energy_above_hull_meV_per_atom": 28, "magnetic_order": "antiferromagnetic"}, "notes_on_the_results": {"notes": ["Within 1.5 eV of the Fermi level the density of states, per eV and atom and averaged over about 0.1 eV, is highest (1.73) at +0.90 eV. Within 1.5 eV of the Fermi level it is lowest (0.44) at +0.50 eV."]}, "run_times": {"this_property": ["Our DFT code, r²SCAN single point with density of states (16 atoms, 175 k-points, 972-point k-mesh for the density of states, spin-polarised): 2.2 min on 16 vCPUs (AMD EPYC)."]}}